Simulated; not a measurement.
{"formula": "LiZnPSe4", "space_group": "I-4", "property": "band gap under pressure", "method": {"name": "r²SCAN+rVV10, from cells of slightly less and more volume with the shape and atoms relaxed, at 0 K", "program": "dft", "known_error": "In our tests of r²SCAN on nine mostly stiff crystals without moments, the gap's dE/d ln V was on average 1.0 eV from the measured one and its dE/dP 7 meV per GPa, though a soft crystal's error per GPa can be many times that."}, "notes": ["The remaining notes are on the crystal's structure and ground state.", "The gap in r²SCAN+rVV10 is typically 20 to 30% too narrow, by our tests."], "structure": {"cell": {"a": 6.021, "c": 9.38}, "sites": [["Li", "2a", 0, 0, 0], ["Zn", "2b", 0, 0, 0.5], ["P", "2c", 0, 0.5, 0.25], ["Se", "8g", 0.2213, 0.2666, 0.3647]], "relaxed_in": "r²SCAN+rVV10", "starting_structure": "a calculated one, made by putting other elements into a structure from the Materials Project or the Crystallography Open Database and relaxing it with the learned potential PET-OMat"}, "values": {"gap_slope_with_pressure_meV_per_GPa": -62.7, "gap_slope_with_log_volume_eV": 1.86, "least_direct_gap_slope_with_log_volume_eV": 1.12, "hydrostatic_bulk_modulus_GPa": 29.6}, "ground_state": {"method": "r²SCAN+rVV10", "program": "dft", "energy_above_hull_meV_per_atom": 23, "band_gap_eV": 1.96, "magnetic_order": "none"}, "notes_on_the_results": {"notes": ["With 2% less and more volume (steps of 0.02 in ln V), and the shape and atoms relaxed, the pressure changes by +0.63 and −0.56 GPa, which is a bulk modulus of 29.6 GPa. Each 1% of volume changes a by 0.37% and c by 0.27%.", "The r²SCAN+rVV10 gap changes by −37 meV when squeezed and by +38 meV when stretched, so dE/d ln V is 1.86 eV and dE/dP is −62.7 meV per GPa.", "The least direct gap changes by −23 meV when squeezed and by +22 meV when stretched, so its dE/d ln V is 1.12 eV and its dE/dP is −37.9 meV per GPa."]}, "run_times": {"this_property": ["r²SCAN+rVV10 relaxation in a fixed cell, 7 runs (7 atoms, 6×6×6 k-mesh): from 4 s (2 steps) to 18 s (3 steps) on 16 vCPUs, summing to 65 s.", "r²SCAN+rVV10 single point with band energies, 3 runs (7 atoms, 4×4×4 k-mesh, bands at 44 k-points): 17 to 22 s each on 4 vCPUs (Intel Xeon), summing to 61 s.", "Together these used 21 vCPU-minutes."]}}